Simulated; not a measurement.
{"material": "amorphous Ge₂₆Se₃₉S₃₅", "family": "infrared chalcogenide glasses", "design": {"base": "S", "second": "Se", "second_percent": 39, "third": "Ge", "third_percent": 26, "fourth": null, "fourth_percent": 0}, "nominal_atomic_percent": {"Ge": 26.0, "S": 35.0, "Se": 39.0}, "method": "One cell of this glass, which learned potentials quenched from the melt and DFT then relaxed. One cell's values scatter about the glass's. The melts were cooled under a load, which was chosen to bring six trial glasses near their measured densities. So fast a quench leaves more disorder than a real glass has, and the composition may really crystallise or unmix. VASP then calculated the cells in r²SCAN+rVV10 at one k-point, without spin. A cell counts as relaxed if no force is over 0.15 eV/Å. A learned potential proposes how the ions follow a strain or a field, and directions in which it slides are pinned. That can leave one cell's modulus a fifth too high. The moduli are Voigt's averages, an upper bound. Neighbours are counted within 0.4 Å of the sum of their covalent radii but not across four-membered rings, and their means are over the atoms. The mean bond length averages each kind of bond's median. The formation energy is from the elements' crystals and molecules, whose runs had their own cutoff and k-meshes, with no correction. The electrons' responses are plain r²SCAN's. The spectrum is of independent electrons on a finer mesh, with the empty bands raised by HSE06's shift. Tauc's line is fitted where α is 100,000 to 400,000 per cm. The index is at 1550 nm, from that spectrum alone. The index leaves out the defects' absorption, below the Tauc gap or under 0.25 eV in r²SCAN. A nearly gapless cell's index can be a fifth from the others'.", "check_against_measurements": {"summary": "Against measurements on chalcogenide films and glasses, this method's mean error, and its root-mean-square error in a change, were: density 3% low and 4% (32 cases, and 1 with no value); Young's modulus 14% low and 20% (32 cases); index 7% high and 11% (18 cases); dielectric constant κ 4% high and 24% (8 cases, and 2 with no value); Tauc gap 22% low and 29% (27 cases). Over amorphous materials of all sorts, they were 1% high and 2% for 50 bond lengths, and 1% high and 13% for 53 coordination numbers. Between like materials the Tauc gap did no better than predicting no change. There were too few cases to judge dielectric constant κ. No formation energy or thermal conductivity was compared.", "properties": {"density": {"bar": "met", "least_change_taken_as_resolved": "10%"}, "Young's modulus": {"bar": "missed, with an error in a change of 20%, against a bar of 13% and 44% for predicting no change", "least_change_taken_as_resolved": "22%"}, "refractive index": {"bar": "missed, with an error in a change of 11%, against a bar of 3.5% and 22% for predicting no change", "least_change_taken_as_resolved": "13%"}, "mean bond length": {"bar": "missed, with an error in a change of 2.7% among films, against a bar of 2% and 22% for predicting no change", "least_change_taken_as_resolved": "4%"}, "mean coordination number": {"bar": "missed, with an error in a change of 13% (15% among films), against a bar of 10% and 69% for predicting no change", "least_change_taken_as_resolved": "17%"}}, "failed": {"Tauc gap, between like materials": "an error in a change of 29%, against a bar of 9% and 24% for predicting no change"}}, "atoms_in_the_cell": {"Ge": 26, "S": 35, "Se": 39}, "density_g_per_cm3": 3.491, "youngs_modulus_gpa": 15.289, "mean_coordination": 2.52, "mean_bond_length_angstrom": 2.297, "formation_energy_ev_per_atom": -0.172, "static_dielectric_constant": 6.677, "refractive_index": 2.272, "tauc_gap_ev": 2.044, "bulk_modulus_gpa": 12.158, "shear_modulus_gpa": 5.924, "electronic_dielectric_constant": 5.17, "hse06_gap_between_levels_at_gamma_ev": 2.22, "failures": [], "structure_from_the_learned_potential": {"cubic_cell_side_angstrom": 14.276, "positions_angstrom": {"Ge": [[10.527, 4.488, 11.219], [5.592, 2.788, 4.521], [9.104, 12.785, 0.667], [12.018, 6.966, 2.356], [1.136, 7.669, 3.785], [4.091, 12.82, 11.822], [6.994, 10.241, 7.417], [12.703, 4.562, 14.176], [10.799, 12.668, 3.51], [13.861, 11.008, 11.026], [13.821, 13.922, 11.841], [5.964, 4.031, 13.162], [4.227, 4.519, 7.467], [0.368, 8.116, 10.624], [10.406, 1.184, 6.0], [1.635, 14.179, 5.604], [13.023, 13.224, 5.971], [7.794, 12.731, 11.516], [4.23, 5.235, 11.031], [2.844, 9.715, 2.577], [3.696, 12.367, 0.504], [4.512, 14.07, 3.453], [8.565, 1.505, 12.977], [11.507, 3.972, 7.929], [6.382, 7.072, 6.326], [7.128, 6.839, 0.912]], "S": [[4.825, 2.526, 6.606], [2.206, 9.412, 4.703], [9.972, 3.317, 9.409], [3.55, 13.102, 5.229], [12.331, 0.762, 13.103], [9.27, 3.649, 12.872], [2.6, 12.884, 10.104], [0.312, 6.291, 9.364], [9.796, 7.502, 13.048], [1.803, 2.127, 6.127], [6.619, 12.354, 6.895], [5.873, 13.249, 10.522], [7.846, 8.029, 13.423], [12.741, 12.77, 10.226], [1.719, 8.03, 1.654], [10.768, 3.408, 5.896], [11.783, 0.158, 7.378], [4.989, 7.445, 1.097], [10.705, 0.643, 3.861], [9.262, 0.147, 11.339], [10.228, 8.307, 1.96], [8.771, 9.614, 6.218], [2.542, 0.609, 9.844], [10.952, 11.695, 0.046], [5.348, 12.561, 2.038], [4.165, 10.966, 13.078], [3.731, 4.314, 13.012], [6.904, 4.616, 0.833], [11.64, 4.885, 3.014], [6.417, 0.79, 4.023], [1.781, 7.477, 12.249], [6.077, 5.642, 7.992], [11.439, 6.224, 8.009], [3.326, 3.922, 9.442], [5.903, 6.096, 4.352]], "Se": [[7.283, 11.999, 13.704], [3.354, 0.052, 13.53], [6.215, 1.679, 13.059], [13.102, 8.081, 4.154], [5.166, 9.499, 2.009], [13.661, 3.121, 8.315], [8.678, 11.932, 2.859], [1.188, 10.054, 9.542], [13.413, 1.096, 0.708], [7.123, 9.638, 9.725], [0.437, 12.042, 12.976], [12.803, 4.316, 11.808], [0.671, 12.736, 7.227], [3.627, 7.549, 11.022], [6.584, 5.151, 11.184], [12.31, 12.487, 1.609], [4.17, 3.287, 2.644], [8.946, 10.97, 10.337], [14.006, 2.744, 5.97], [8.709, 7.456, 6.652], [8.285, 1.183, 7.063], [2.08, 5.546, 4.302], [13.261, 6.826, 0.335], [2.32, 5.722, 6.65], [2.897, 1.318, 2.578], [9.834, 6.769, 10.958], [10.678, 4.189, 1.131], [12.63, 9.033, 11.471], [14.089, 14.173, 4.049], [8.458, 7.364, 2.876], [9.353, 0.86, 0.846], [1.863, 11.748, 1.834], [5.13, 9.056, 6.558], [7.343, 4.4, 4.462], [0.947, 1.466, 11.2], [0.271, 3.189, 0.515], [11.635, 11.428, 5.313], [13.484, 6.875, 7.56], [8.363, 13.331, 7.98]]}}, "structure_relaxed_by_dft": {"cubic_cell_side_angstrom": 14.256, "positions_angstrom": {"Ge": [[10.551, 4.446, 11.205], [5.545, 2.772, 4.552], [9.078, 12.79, 0.669], [11.975, 6.989, 2.358], [1.144, 7.669, 3.712], [4.076, 12.784, 11.775], [7.05, 10.234, 7.385], [12.685, 4.552, 14.195], [10.761, 12.643, 3.528], [13.855, 10.994, 11.036], [13.744, 13.916, 11.82], [5.965, 3.999, 13.107], [4.171, 4.561, 7.437], [0.415, 8.099, 10.634], [10.423, 1.199, 5.988], [1.645, 14.107, 5.59], [13.003, 13.182, 5.983], [7.792, 12.706, 11.48], [4.256, 5.245, 10.978], [2.877, 9.727, 2.556], [3.726, 12.365, 0.493], [4.525, 14.016, 3.451], [8.584, 1.506, 12.958], [11.493, 3.948, 7.911], [6.3, 7.107, 6.271], [7.084, 6.809, 0.901]], "S": [[4.851, 2.552, 6.664], [2.243, 9.367, 4.685], [9.989, 3.251, 9.411], [3.571, 13.017, 5.218], [12.263, 0.74, 13.122], [9.266, 3.661, 12.861], [2.573, 12.92, 10.064], [0.35, 6.281, 9.346], [9.775, 7.488, 13.066], [1.824, 2.076, 6.101], [6.661, 12.362, 6.892], [5.868, 13.193, 10.466], [7.808, 7.985, 13.387], [12.712, 12.727, 10.192], [1.715, 8.084, 1.583], [10.746, 3.436, 5.872], [11.798, 0.193, 7.382], [4.939, 7.414, 1.093], [10.763, 0.645, 3.847], [9.275, 0.138, 11.326], [10.185, 8.37, 2.041], [8.831, 9.531, 6.212], [2.509, 0.671, 9.887], [10.908, 11.654, 0.08], [5.402, 12.543, 2.011], [4.169, 10.936, 13.065], [3.737, 4.312, 12.955], [6.886, 4.578, 0.811], [11.553, 4.922, 3.033], [6.411, 0.789, 4.038], [1.851, 7.451, 12.257], [5.989, 5.733, 7.996], [11.419, 6.207, 8.06], [3.247, 3.978, 9.406], [5.782, 6.09, 4.317]], "Se": [[7.276, 11.967, 13.662], [3.373, 0.056, 13.476], [6.231, 1.648, 13.051], [13.105, 8.145, 4.094], [5.188, 9.495, 1.937], [13.653, 3.105, 8.274], [8.623, 11.957, 2.873], [1.246, 10.046, 9.584], [13.347, 1.099, 0.737], [7.166, 9.608, 9.688], [0.423, 12.076, 12.979], [12.817, 4.239, 11.83], [0.672, 12.685, 7.241], [3.691, 7.568, 11.045], [6.618, 5.075, 11.113], [12.283, 12.411, 1.64], [4.095, 3.23, 2.699], [8.977, 10.954, 10.308], [14.021, 2.759, 5.922], [8.636, 7.382, 6.63], [8.302, 1.215, 7.044], [2.059, 5.524, 4.199], [13.233, 6.834, 0.34], [2.19, 5.599, 6.561], [2.86, 1.237, 2.596], [9.92, 6.755, 10.981], [10.627, 4.22, 1.126], [12.646, 9.015, 11.491], [14.083, 14.059, 4.039], [8.403, 7.376, 2.857], [9.351, 0.874, 0.86], [1.912, 11.797, 1.884], [5.142, 9.147, 6.471], [7.253, 4.43, 4.388], [0.861, 1.497, 11.232], [0.262, 3.186, 0.579], [11.543, 11.412, 5.377], [13.452, 6.878, 7.577], [8.363, 13.356, 8.005]]}}, "run_times": ["melt and quench on a learned NEP in LAMMPS, and an anneal on PET-MAD-S 1.6, 6 runs (100 atoms): 847 to 1,446 s each on 4 vCPUs (AMD EPYC, Intel Xeon).", "r²SCAN+rVV10 relaxation in VASP, 6 runs (100 atoms): 417 to 1,494 s each on 16 vCPUs (AMD EPYC, Intel Xeon).", "r²SCAN response to a field in VASP, 3 runs (100 atoms): 1,365 to 5,092 s each on 16 vCPUs (AMD EPYC).", "r²SCAN+rVV10 force constants in VASP, 3 runs (100 atoms): 709 to 1,352 s each on 16 vCPUs (AMD EPYC, Intel Xeon).", "r²SCAN+rVV10 elastic constants in VASP, 6 runs (100 atoms): 1,015 to 1,922 s each on 16 vCPUs (AMD EPYC, Intel Xeon).", "HSE06 levels in VASP, 4 runs (100 atoms): 194 to 221 s each on 16 vCPUs (AMD EPYC, Intel Xeon).", "r²SCAN optical spectrum in VASP, 4 runs (100 atoms): 613 to 826 s each on 16 vCPUs (AMD EPYC).", "r²SCAN response to a field in VASP, with no result: 88 s on 16 vCPUs (Intel Xeon)."]}